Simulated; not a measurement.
{"formula": "VI2", "space_group": "R-3m", "property": "a calculation that gave no result", "of": {"calculation": "magnetocrystalline anisotropy", "settings": {"functional": "r2SCAN", "self-consistent": false}}, "method": {"name": "magnetocrystalline anisotropy, for the crystal as relaxed in r²SCAN+U+rVV10 (U = 1 eV on V)", "program": "dft"}, "notes": ["The remaining notes are on the crystal's structure and ground state.", "In our tests on five chlorides and bromides, the gap in r²SCAN with a U was up to 1.5 eV too narrow.", "r²SCAN+U+rVV10 can choose the wrong magnetic order, or give one to a crystal that really has none."], "caution": "The crystal's structure or ground state is in some doubt; see the notes after the results.", "structure": {"cell": {"a": 4.083, "c": 40.653}, "sites": [["V", "3a", 0, 0, 0], ["V", "3b", 0, 0, 0.5], ["I", "6c", 0, 0, 0.1268], ["I", "6c", 0, 0, 0.2934]], "relaxed_in": "r²SCAN+U+rVV10 (U = 1 eV on V)", "starting_structure": "a calculated one from the Open Quantum Materials Database"}, "ground_state": {"method": "r²SCAN+U+rVV10", "program": "dft", "energy_above_hull_meV_per_atom": 0, "magnetic_order": "antiferromagnetic", "kind_of_order_is_decided_in_this_method": false}, "notes_on_the_results": {"notes": ["The anisotropy is not settled, since the spins' response to spin–orbit coupling comes out unstable. An unstable response may be the method's fault, or the calculated collinear order may be no minimum.", "The remaining notes are on the crystal's structure and ground state.", "In its magnetic order, a distortion strains the crystal by up to 0.4% and shifts atoms by up to 0.02 Å, which is averaged out in the structure that is given."]}, "run_times": {"this_calculation": ["r²SCAN single point with force-theorem magnetic anisotropy, stopped by an error, 3 runs (24 atoms, 18 k-points, spin-polarised): 67 s to 1.8 min each on 16 vCPUs (AMD EPYC), summing to 4.2 min."]}}